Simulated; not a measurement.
{"formula": "C15H12N4O4", "space_group": "P-1", "property": "orbital make-up of the electronic states", "method": {"name": "r²SCAN+rVV10, with Löwdin's projections of the states", "program": "our DFT code", "known_error": "In our tests on 61 crystals, our DFT code and VASP agreed within 0.05 eV on a centre and 1 point on a share nine times in ten, but another choice of orbitals often changes a share by 10 to 60% of itself, and typically moves a centre by 0.1 eV, or by 0.3 for an early metal's d and 0.7 for a metal's p."}, "notes": ["Our DFT code projects the states on free atoms' orbitals, made orthogonal by Löwdin's method, and our own script averages over energy, so counts and shares are approximate.", "A shell's centre is the mean energy of the middle 80% of its filled states, over all its element's atoms, and its marks are the means around their 10% and 90% points. Its count includes its share of the bonds, so a formally empty shell has one too.", "Energies are from the valence-band top, and states are counted down to −12 eV. A shell may have gaps between its marks, so its centre is a mean and needn't be a level. Weight in a distant band can pull a mark far out, and the centre too.", "The shares of the highest filled and the lowest empty state are means over any states that are degenerate with them. Those within 0.3 eV can differ, since a flatter band nearby can outweigh that state.", "The rest of the states lies in shells that aren't named, such as most elements' outer s, or in no orbital, as between the atoms.", "The remaining notes are on the crystal's structure and ground state.", "In a crystal of molecules, the gap in r²SCAN+rVV10 was typically 35 to 45% narrower than by G₀W₀ in our tests."], "caution": "Some of these results are doubtful; see the notes after them.", "values": {"filled_shells": {"C 2p": {"electrons_per_atom": 2.6, "centre_eV": -5.17, "lower_mark_eV": -9.9, "upper_mark_eV": -1.2}, "H 1s": {"electrons_per_atom": 0.6, "centre_eV": -6.27, "lower_mark_eV": -10.2, "upper_mark_eV": -3.4}, "O 2p": {"electrons_per_atom": 4.7, "centre_eV": -2.54, "lower_mark_eV": -6.2, "upper_mark_eV": -0.3}, "N 2p": {"electrons_per_atom": 3.7, "centre_eV": -5.42, "lower_mark_eV": -10.7, "upper_mark_eV": -0.8}}, "shares_within_0.3_eV_of_the_valence_band_top_percent": {"O 2p": 56, "C 2p": 28, "N 2p": 14, "the rest": 2}, "shares_within_0.3_eV_of_the_conduction_band_bottom_percent": {"C 2p": 71, "N 2p": 25, "O 2p": 1, "the rest": 3}, "shares_of_the_highest_filled_state_percent": {"C 2p": 43, "O 2p": 37, "N 2p": 18, "the rest": 1}, "shares_of_the_lowest_empty_state_percent": {"C 2p": 70, "N 2p": 24, "O 2p": 2, "the rest": 3}}, "structure": {"cell": {"a": 7.778, "b": 8.24, "c": 10.601, "alpha": 102.2, "beta": 92.69, "gamma": 105.77}, "sites": [["C", "2i", -0.0028, 0.0826, 0.1976], ["C", "2i", 0.0358, 0.383, 0.2962], ["C", "2i", 0.0974, 0.7039, 0.3803], ["C", "2i", 0.0979, 0.2365, 0.279], ["C", "2i", 0.1293, 0.6338, 0.7721], ["C", "2i", 0.1387, 0.5497, 0.3835], ["C", "2i", 0.1943, 0.8559, 0.4675], ["C", "2i", 0.2256, 0.7915, 0.8508], ["C", "2i", 0.2428, 0.3426, 0.0139], ["C", "2i", 0.2797, 0.5585, 0.4738], ["C", "2i", 0.341, 0.5124, 0.1083], ["C", "2i", 0.3632, 0.8146, 0.1821], ["C", "2i", 0.3704, 0.7172, 0.5551], ["C", "2i", 0.4242, 0.3102, 0.722], ["C", "2i", 0.4858, 0.5267, 0.1903], ["H", "2i", -0.0086, 0.708, 0.3124], ["H", "2i", 0.0406, 0.9663, 0.1776], ["H", "2i", 0.1642, 0.9777, 0.4693], ["H", "2i", 0.1837, 0.5247, 0.7614], ["H", "2i", 0.1577, 0.6322, 0.0542], ["H", "2i", 0.2256, 0.2398, 0.3259], ["H", "2i", 0.2338, 0.0552, 0.9271], ["H", "2i", 0.3143, 0.4441, 0.4869], ["H", "2i", 0.356, 0.8136, 0.9034], ["H", "2i", 0.4335, 0.0556, 0.6688], ["H", "2i", 0.4793, 0.7282, 0.6274], ["H", "2i", 0.469, 0.586, 0.8106], ["O", "2i", 0.0971, 0.3327, 0.9544], ["O", "2i", 0.2944, 0.2837, 0.6408], ["O", "2i", 0.3237, 0.2275, 0.0062], ["O", "2i", 0.3145, 0.9419, 0.1744], ["N", "2i", 0.1608, 0.9281, 0.8642], ["N", "2i", 0.2775, 0.6504, 0.107], ["N", "2i", 0.3286, 0.8634, 0.5537], ["N", "2i", 0.4937, 0.1759, 0.7337]], "relaxed_in": "r²SCAN+rVV10", "starting_structure": "a measured one from the Crystallography Open Database"}, "ground_state": {"method": "r²SCAN+rVV10", "program": "our DFT code", "energy_above_hull_meV_per_atom": 197, "magnetic_order": "none"}, "notes_on_the_results": {"notes": ["What a shell has below the lowest energy that is counted, as in the 2s bands of N, O and F, is left out, so its count can be short. That limit may run through a band here, so the marks and centres of H 1s and N 2p may depend on it.", "The remaining notes are on the crystal's structure and ground state.", "Its volume ends 5% smaller than in the measured structure from which it began. The calculation leaves out thermal and zero-point expansion."]}, "run_times": {"this_property": ["Our DFT code, r²SCAN+rVV10 single point with density of states (70 atoms, 48 k-points, 384-point k-mesh for the density of states): 3.0 min on 16 vCPUs (AMD EPYC)."]}}